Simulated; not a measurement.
{"material": "amorphous Ge₃₄As₂₆Se₃₁Te₉", "nominal_atomic_percent": {"As": 26.0, "Ge": 34.0, "Se": 31.0, "Te": 9.0}, "how_its_cells_were_made": "A learned potential (a NEP) cooled 6 melts of about 100 atoms (starting temperature 1200 K) at 0.7 K/ps, under 0.3 GPa, and another, PET-MAD, annealed them. VASP, in r²SCAN+rVV10 without spin, then relaxed each glass's atoms and volume at 0 K. The melts were cooled under a load, which was chosen to bring six trial glasses near their measured densities. So fast a quench leaves more disorder than a real glass has, and the composition may really crystallise or unmix.", "cell": "Number 5 of 6. One cell's values scatter about the glass's.", "atoms_in_the_cell": {"As": 26, "Ge": 34, "Se": 31, "Te": 9}, "structure": {"method": "A learned potential's quench, last relaxed in r²SCAN+rVV10 by our DFT code.", "cubic_cell_side_angstrom": 14.171, "positions_angstrom": {"As": [[5.62, 4.96, 2.86], [10.06, 2.2, 5.6], [10.86, 2.5, 3.33], [2.84, 6.35, 9.2], [1.09, 8.1, 9.11], [11.32, 12.82, 3.03], [7.37, 6.74, 3.01], [13.82, 2.17, 11.62], [10.27, 0.08, 1.24], [13.3, 12.63, 1.53], [8.43, 12.99, 0.11], [2.07, 13.6, 1.09], [8.55, 5.07, 1.57], [7.44, 3.24, 2.94], [7.12, 9.86, 4.84], [12.79, 7.05, 0.43], [3.58, 11.78, 2.08], [0.93, 7.56, 13.88], [0.27, 4.51, 11.57], [4.77, 10.67, 11.87], [12.12, 13.8, 13.83], [13.87, 6.47, 7.82], [0.59, 10.04, 13.72], [7.0, 3.83, 12.79], [8.09, 3.68, 5.33], [12.91, 10.22, 1.14]], "Ge": [[6.39, 1.49, 5.47], [5.22, 7.0, 12.77], [11.65, 4.0, 6.33], [13.37, 2.01, 3.37], [12.5, 5.22, 13.0], [6.92, 10.24, 13.28], [1.58, 0.88, 10.9], [13.95, 0.96, 7.67], [4.83, 1.04, 8.66], [6.61, 11.93, 6.11], [9.02, 5.78, 4.6], [2.38, 12.18, 4.29], [1.74, 4.88, 7.39], [11.36, 8.37, 4.89], [13.26, 1.88, 14.12], [9.96, 10.89, 2.25], [10.62, 4.88, 2.97], [12.85, 5.79, 2.51], [3.64, 1.36, 12.2], [4.68, 4.83, 5.12], [7.29, 3.65, 8.84], [6.03, 10.82, 9.79], [1.85, 10.08, 1.71], [12.97, 5.33, 9.76], [9.84, 10.74, 7.24], [9.56, 11.24, 11.06], [4.63, 7.36, 7.94], [8.12, 8.97, 6.92], [7.71, 0.37, 11.84], [12.01, 12.46, 11.58], [4.75, 3.51, 11.88], [12.46, 1.5, 9.61], [3.42, 8.26, 6.02], [2.02, 12.22, 6.95]], "Se": [[8.49, 9.1, 11.68], [10.77, 0.07, 10.32], [13.34, 7.19, 4.43], [7.24, 0.92, 0.05], [2.21, 7.7, 1.76], [11.03, 10.37, 9.23], [11.26, 3.35, 13.81], [4.78, 3.62, 9.46], [1.83, 1.77, 8.65], [0.5, 10.66, 3.64], [6.01, 8.34, 0.37], [4.15, 2.63, 5.81], [4.93, 11.63, 7.84], [5.25, 0.01, 11.0], [10.1, 8.54, 2.9], [5.25, 13.42, 4.92], [2.56, 6.12, 5.16], [8.29, 2.77, 11.08], [7.25, 1.27, 7.95], [7.84, 12.26, 9.65], [8.87, 12.74, 6.34], [3.73, 1.09, 0.36], [6.07, 5.91, 6.73], [7.13, 5.99, 11.7], [13.83, 13.04, 6.61], [3.66, 5.21, 13.14], [11.78, 10.48, 5.8], [11.42, 3.6, 8.92], [13.74, 2.66, 5.94], [3.94, 8.5, 11.37], [0.33, 4.14, 2.67]], "Te": [[7.59, 11.94, 2.4], [4.79, 9.05, 3.97], [1.19, 9.45, 6.73], [0.68, 12.69, 11.02], [11.36, 6.77, 11.19], [9.91, 7.03, 6.78], [6.81, 8.32, 9.21], [10.65, 10.21, 13.99], [2.12, 0.52, 3.45]]}}, "density": {"method": "The volume that VASP's r²SCAN+rVV10 gave after the learned potential's quench.", "known_error": "It was about 4% under the measured density in 32 chalcogenide glasses and films.", "g_per_cm3": 4.68}, "thermal_conductivity": {"method": "Calculated by the harmonic theory of Allen and Feldman, in r²SCAN+rVV10 without spin, by our plane-wave PAW DFT code. That relaxed the cell's atoms again at its volume, to 0.003 eV/Å, and found its force constants by perturbation theory, at 300 eV and Γ. They were interpolated to 4×4×4 wavevectors. The long-ranged forces of the Born charges are left out in this cell, where the filled and empty levels at that k-point, which may be a defect's, lie within 0.5 eV, and the levels there are smeared by 0.05 eV. A mode's diffusivity sums its couplings to the others by the heat flux, and we gave that sum's delta function a Gaussian's standard deviation of 0.43 meV, which is four spacings of the lower half of the modes. The modes have Bose–Einstein statistics, and the structure is frozen at every temperature. Anharmonicity, the long free paths of sound waves, any electrons' heat and a film's interfaces are left out.", "known_error": "It usually reads low, and it failed its check on changes. For about 35 chalcogenide glasses and films at room temperature, it gave a median of about 0.75 of the measured value, and 0.6 to 1.15 for eight in ten. Most bulk selenides read about 0.7, as did Ge₂Sb₂Te₅, the best-measured film, while one laboratory's films and two Te-rich glasses mostly read high. It followed the changes among bulk Ge–Ga–Se glasses, but among like tellurides it did worse than assuming none. Other temperatures are unchecked, and many such glasses soften or crystallise below 600 K.", "cautions": ["Some of these results are doubtful; see the notes after them."], "at_300_k_w_per_m_k": 0.147, "along_x_y_and_z_at_300_k_w_per_m_k": [0.129, 0.165, 0.148], "by_temperature_w_per_m_k": {"100 K": 0.133, "150 K": 0.141, "200 K": 0.145, "250 K": 0.146, "300 K": 0.147, "400 K": 0.148, "500 K": 0.149, "600 K": 0.149}, "notes_on_the_results": {"cautions": ["In this cell, some interpolated modes away from Γ are imaginary, and are left out."]}}, "run_times": ["r²SCAN+rVV10 relaxation, perturbation theory and Allen–Feldman sums in our DFT code (100 atoms): 910 s on 16 vCPUs (AMD EPYC)."]}